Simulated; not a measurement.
{"formula": "Y2In2SeS3", "space_group": "P3m1", "property": "electric field gradients and quadrupole couplings", "method": {"name": "r²SCAN+rVV10", "program": "dft", "known_error": "In our tests on 74 crystals, 83 quadrupole couplings of various elements lay typically 10% from the measured ones, and within 25% four times in five, though small ones can be far off."}, "notes": ["The gradients are for atoms at rest. Vzz is the tensor's principal value of largest size. A coupling is the size of eQVzz/h, for the isotope's tabulated quadrupole moment Q (Stone, IAEA, INDC(NDS)-0833, 2021). A site's number counts its element's sites in the structure's order.", "Spin–orbit coupling is left out, which can move the gradients at and beside In. In our tests it moved some heavy elements' by next to nothing, and Bi's in Bi₂Se₃ by over half."], "caution": "The crystal's structure or ground state is in some doubt; see the notes after the results.", "values": {"sites": {"Y1": {"Vzz_1e21_V_per_m2": 1.71, "asymmetry": 0.0}, "Y2": {"Vzz_1e21_V_per_m2": 0.63, "asymmetry": 0.0}, "In1": {"Vzz_1e21_V_per_m2": -2.77, "asymmetry": 0.0, "Vzz_axis": "along c", "isotope": "115In", "quadrupole_coupling_size_MHz": 51.7, "highest_NQR_line_MHz": 8.62}, "In2": {"Vzz_1e21_V_per_m2": -2.83, "asymmetry": 0.0, "Vzz_axis": "along c", "isotope": "115In", "quadrupole_coupling_size_MHz": 52.8, "highest_NQR_line_MHz": 8.79}, "Se": {"Vzz_1e21_V_per_m2": 4.35, "asymmetry": 0.0}, "S1": {"Vzz_1e21_V_per_m2": 1.17, "asymmetry": 0.0, "isotope": "33S", "quadrupole_coupling_size_MHz": 1.96, "highest_NQR_line_MHz": 0.981}, "S2": {"Vzz_1e21_V_per_m2": 0.85, "asymmetry": 0.0, "isotope": "33S", "quadrupole_coupling_size_MHz": 1.42, "highest_NQR_line_MHz": 0.709}, "S3": {"Vzz_1e21_V_per_m2": 1.28, "asymmetry": 0.0, "isotope": "33S", "quadrupole_coupling_size_MHz": 2.14, "highest_NQR_line_MHz": 1.07}}}, "structure": {"cell": {"a": 3.983, "c": 15.096}, "sites": [["Y", "1a", 0, 0, 0], ["Y", "1a", 0, 0, 0.4925], ["In", "1b", "1/3", "2/3", 0.2438], ["In", "1c", "2/3", "1/3", 0.7508], ["Se", "1b", "1/3", "2/3", 0.6049], ["S", "1b", "1/3", "2/3", 0.9022], ["S", "1c", "2/3", "1/3", 0.1015], ["S", "1c", "2/3", "1/3", 0.3953]], "relaxed_in": "r²SCAN+rVV10", "starting_structure": "a calculated one from the Open Quantum Materials Database"}, "ground_state": {"method": "r²SCAN+rVV10", "program": "dft", "energy_above_hull_meV_per_atom": 87, "magnetic_order": "none"}, "notes_on_the_results": {"notes": ["By Löwdin's projections, In1's p orbital along the axis of Vzz holds 0.35 electrons, and the two across it 0.30 each on average; In2's p orbital along the axis of Vzz holds 0.35 electrons, and the two across it 0.31 each on average. These counts move charge from anions to cations, so they compare only between sites with like neighbours, and to about 0.03 electron. In our tests an imbalance of under 0.2 electron followed the gradient poorly.", "The remaining notes are on the crystal's structure and ground state.", "At its size, the gap in r²SCAN+rVV10 is typically 20 to 40% too narrow, by our tests, and can be under half the real one."]}, "run_times": {"this_property": ["r²SCAN+rVV10 single point with electric field gradients (8 atoms, 225 k-points): 21 s on 4 vCPUs (AMD EPYC).", "r²SCAN+rVV10 single point (8 atoms, 225 k-points): 29 s on 4 vCPUs (AMD EPYC).", "Together these used 3.3 vCPU-minutes."]}}